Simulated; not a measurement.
{"formula": "ScAlN2", "space_group": "Pmc2_1", "property": "phonon spectrum", "method": {"name": "harmonic phonons by finite displacements in r²SCAN", "program": "The DFT code for the forces and phonopy 4.13 for the dynamical matrices, with our own scripts for the force constants, their interpolation and the sums", "known_error": "In our tests of r²SCAN on insulators without moments, the highest optical frequency at Γ, without any longitudinal shift, was typically 1.3% from the measured one (91 crystals) and the entropy at 298 K 1.2% (62), with nine in ten within about 6 and 4%, but one soft polar mode was 30% too low. Those tests had phonopy's usual interpolation, and not this one, which hasn't been tested against measurement. It's least sure for the softest sound waves, which it can make too stiff or too soft, and so for the displacements, above all in layers, chains or molecules."}, "notes": ["The force constants are from frozen waves at 15 distinct wavevectors, on a superlattice that is at least 13 Å across.", "The LO–TO splitting is from Born charges and ε∞ found by perturbation theory with r²SCAN.", "The optical frequencies at Γ are without the shift of the longitudinal modes.", "The sums over the modes are given whether or not the crystal survives to each temperature, and leave out anharmonicity and thermal expansion.", "An instability between the calculated wavevectors could be missed, as could a weak one to a uniform strain.", "The Debye temperature is that of a Debye spectrum with the same mean frequency, and can lie far from the usual one, which rests on the sound waves.", "Wavevectors q are in the reciprocal axes of the conventional cell.", "The remaining notes are on the crystal's structure and ground state.", "The gap in r²SCAN is typically 20 to 30% too narrow, by our tests."], "structure": {"cell": {"a": 3.323, "b": 5.904, "c": 4.952}, "sites": [["Sc", "2a", 0, 0.1755, 0], ["Al", "2b", 0.5, 0.3403, 0.4814], ["N", "2a", 0, 0.1831, 0.5643], ["N", "2b", 0.5, 0.3594, 0.1015]], "relaxed_in": "r²SCAN", "starting_structure": "an ordered model of a disordered alloy, made by putting other elements into a structure from the Materials Project or the Crystallography Open Database and relaxing it with the learned potential PET-OMat"}, "values": {"has_imaginary_modes": false, "highest_frequency_cm-1": 862, "optical_frequencies_at_gamma_cm-1": [153, 232, 247, 250, 308, 311, 373, 439, 441, 465, 517, 533, 553, 553, 576, 581, 596, 637, 669, 731, 737], "highest_longitudinal_frequency_at_gamma_cm-1": 862, "frequencies_at_zone_boundary_cm-1": {"q = (0, 1/2, 0)": [57, 140, 149, 166, 244, 257, 270, 283, 325, 329, 383, 387, 500, 507, 535, 548, 580, 591, 600, 601, 678, 685, 759, 854], "q = (1/2, 0, 1/2)": [121, 121, 234, 234, 288, 288, 328, 328, 438, 438, 469, 469, 472, 472, 554, 554, 580, 580, 621, 621, 690, 690, 723, 723], "q = (1/2, 1/2, 1/2)": [137, 137, 236, 236, 242, 242, 290, 290, 446, 446, 493, 493, 500, 500, 531, 531, 582, 582, 618, 618, 689, 689, 721, 721], "q = (1/2, 1/2, 0)": [144, 200, 209, 274, 281, 285, 337, 387, 409, 420, 437, 445, 465, 470, 519, 544, 564, 599, 624, 626, 682, 699, 701, 707], "q = (0, 0, 1/2)": [152, 152, 157, 157, 198, 198, 262, 262, 270, 270, 462, 462, 540, 540, 549, 549, 590, 590, 599, 599, 707, 707, 756, 756], "q = (0, 1/2, 1/2)": [155, 155, 176, 176, 214, 214, 245, 245, 343, 343, 390, 390, 515, 515, 538, 538, 591, 591, 612, 612, 728, 728, 772, 772], "q = (1/2, 0, 0)": [203, 219, 249, 277, 289, 298, 350, 376, 396, 404, 426, 429, 456, 475, 546, 559, 560, 579, 624, 637, 659, 693, 707, 731]}, "dispersion_cm-1": {"(ζ, 0, 0)": {"ζ = 0": [0, 0, 0, 153, 232, 247, 250, 308, 311, 373, 439, 441, 465, 517, 533, 553, 566, 576, 581, 637, 669, 731, 737, 813], "ζ = 1/8*": [45, 67, 113, 193, 239, 253, 276, 306, 336, 372, 435, 437, 460, 512, 546, 547, 570, 577, 595, 632, 664, 726, 731, 805], "ζ = 1/4*": [107, 131, 212, 253, 261, 263, 306, 332, 374, 379, 426, 431, 448, 500, 541, 557, 570, 596, 614, 621, 654, 716, 718, 782], "ζ = 3/8*": [173, 182, 267, 276, 276, 286, 323, 364, 400, 404, 413, 435, 444, 485, 544, 549, 579, 584, 622, 639, 643, 702, 708, 752], "ζ = 1/2": [203, 219, 249, 277, 289, 298, 350, 376, 396, 404, 426, 429, 456, 475, 546, 559, 560, 579, 624, 637, 659, 693, 707, 731]}, "(0, ζ, 0)": {"ζ = 0": [0, 0, 0, 153, 232, 247, 250, 308, 311, 373, 441, 443, 465, 519, 533, 553, 553, 581, 596, 637, 648, 689, 731, 862], "ζ = 1/8*": [19, 41, 66, 151, 238, 246, 248, 309, 310, 367, 421, 446, 473, 519, 533, 552, 556, 582, 596, 627, 659, 688, 736, 860], "ζ = 1/4*": [37, 82, 130, 148, 221, 253, 269, 303, 316, 349, 396, 433, 484, 517, 533, 550, 567, 583, 597, 616, 670, 686, 746, 857], "ζ = 3/8*": [52, 120, 143, 185, 201, 262, 288, 292, 316, 329, 382, 408, 494, 511, 534, 549, 581, 581, 599, 608, 676, 685, 755, 855], "ζ = 1/2": [57, 140, 149, 166, 244, 257, 270, 283, 325, 329, 383, 387, 500, 507, 535, 548, 580, 591, 600, 601, 678, 685, 759, 854]}, "(0, 0, ζ)": {"ζ = 0": [0, 0, 0, 153, 232, 247, 250, 311, 343, 373, 439, 441, 517, 519, 533, 553, 576, 581, 596, 618, 669, 714, 737, 779], "ζ = 1/8*": [44, 48, 67, 160, 227, 231, 244, 308, 323, 377, 441, 448, 516, 526, 534, 552, 578, 582, 595, 616, 675, 713, 737, 778], "ζ = 1/4": [87, 93, 133, 174, 198, 211, 240, 282, 298, 362, 450, 457, 521, 535, 540, 549, 584, 584, 594, 613, 690, 711, 739, 774], "ζ = 3/8*": [125, 128, 176, 176, 182, 200, 244, 246, 282, 322, 459, 461, 535, 537, 544, 551, 587, 591, 592, 607, 702, 708, 745, 767], "ζ = 1/2": [152, 152, 157, 157, 198, 198, 262, 262, 270, 270, 462, 462, 540, 540, 549, 549, 590, 590, 599, 599, 707, 707, 756, 756]}}, "density_of_states": {"bin_width_cm-1": 50, "percent_of_modes": [0, 1, 5, 6, 8, 9, 7, 4, 8, 7, 8, 12, 8, 5, 8, 3, 1, 0]}, "mean_frequency_cm-1": 449, "mean_frequency_by_element_cm-1": {"Sc": 298, "Al": 403, "N": 547}, "debye_temperature_of_the_mean_frequency_K": 861, "widest_gap_cm-1": 0, "zero_point_energy_meV_per_atom": 83.5, "vibrational_free_energy_meV_per_atom": {"50 K": 83, "100 K": 83, "200 K": 78, "298 K": 67, "600 K": 2, "1000 K": -138}, "vibrational_entropy_J_per_K_mol_atoms": {"50 K": 0.4, "100 K": 2.1, "200 K": 7.6, "298 K": 13.4, "600 K": 27.4, "1000 K": 39.3}, "isochoric_heat_capacity_J_per_K_mol_atoms": {"50 K": 1.1, "100 K": 4.6, "200 K": 12.0, "298 K": 16.9, "600 K": 22.4, "1000 K": 24.0}, "isochoric_specific_heat_at_298_K_J_per_g_K": 0.676, "mean_on_site_force_constant_N_per_m": {"Sc": 294, "Al": 299, "N": 270}, "rms_displacement_along_one_axis_at_298_K_Å": {"Sc": 0.067, "Al": 0.065, "N": 0.07}, "rms_displacement_along_one_axis_at_0_K_Å": {"Sc": 0.04, "Al": 0.044, "N": 0.052}, "rms_displacement_by_axis_at_298_K_Å": {"Sc": {"a": 0.061, "b": 0.062, "c": 0.076}, "Al": {"a": 0.066, "b": 0.061, "c": 0.066}, "N": {"a": 0.069, "b": 0.067, "c": 0.075}}}, "ground_state": {"method": "r²SCAN", "program": "dft", "energy_above_hull_meV_per_atom": 197, "magnetic_order": "none"}, "notes_on_the_results": {"notes": ["For the interpolation, each force constant, apart from the dipoles' part, which is summed by Ewald's method, is shared among its pair's periodic images, with weights that fall as the seventh power of their distance, and the shares are then adjusted to meet Born and Huang's conditions of rotational invariance and zero stress. That leaves the modes at the superlattice's own wavevectors as they were calculated.", "The zone's boundary is listed only where a wave doubles the cell. The softest mode there has 41% of its kinetic energy on Sc, 31% on N and 28% on Al, and moves the atoms mostly along a.", "The spectrum has no gap wider than 6 cm⁻¹.", "The dispersion's lines are in the reciprocal axes of the conventional cell, and run from Γ up to the wave that doubles the primitive cell. A point with * is interpolated, which is least sure for the lowest branches, and can make a real mode imaginary, or an imaginary one real. At ζ = 0 the longitudinal modes have their shift for that direction.", "The remaining notes are on the crystal's structure and ground state.", "Another structure of this formula, one from the Materials Project in space group Pna2_1, lies 20 meV per atom below the crystal."]}, "run_times": {"this_property": ["r²SCAN single point, 17 runs (8 atoms, 256 k-points): 10 to 14 s each on 4 vCPUs (AMD EPYC), summing to 3.6 min.", "r²SCAN single point, 124 runs: from 7 s (16 atoms, 128 k-points) to 22 s (32 atoms, 64 k-points) on 16 vCPUs (AMD EPYC), summing to 28 min.", "r²SCAN DFPT permittivity and Born charges with their ground state (8 atoms, 90 k-points, further k-points of its own for the field's response): 16 s on 4 vCPUs (AMD EPYC).", "phonopy, phonon spectrum and thermal properties from given force constants (8 atoms): 3 s on 4 vCPUs (AMD EPYC).", "phonopy, phonon spectrum and thermal properties from given force constants (8 atoms): 7 s on 1 vCPU (Intel Xeon).", "phonopy, phonon density of states from given force constants (8 atoms): 2 s on 1 vCPU (Intel Xeon).", "phonopy, phonon dispersion from given force constants (8 atoms): 1 s on 1 vCPU (Intel Xeon).", "Together these used 7.8 vCPU-hours."]}}